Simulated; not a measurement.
{"series": "Guests in Nb, on the host's site", "what_changes": "the guest", "about": "These values are gathered from the members' own records, and the series may have further members that aren't given here. A pair of members is compared in the methods that have both. The methods disagree on it if two put it in opposite orders, each by more than any stated margin, and it's otherwise too close to tell if one is within that margin. Signs are counted likewise. A percentage is null where the mean size is within the margin. Agreement between methods doesn't show that they're right.", "quantities": [{"quantity": "the solution energy from the guest's element, with the replaced atom going to its own pure element, in eV", "methods_and_checks": ["Calculated in the DFT code at 0 K, at r²SCAN's structures, which began from a learned potential's search. The other methods are single points. These solution energies haven't been checked against measurements."], "members": [{"member": "Li", "r²SCAN": 1.41, "PBEsol": 1.38, "RPBE": 1.27, "optB86b-vdW": 1.36}, {"member": "Be", "r²SCAN": 0.61, "PBEsol": 0.66, "RPBE": 0.62, "optB86b-vdW": 0.66}, {"member": "Na", "r²SCAN": 2.99, "PBEsol": 3.07, "RPBE": 2.95, "optB86b-vdW": 2.97}, {"member": "Al", "r²SCAN": -0.83, "PBEsol": -0.67, "RPBE": -0.69, "optB86b-vdW": -0.66}, {"member": "Si", "r²SCAN": -1.18, "PBEsol": -1.22, "RPBE": -1.0, "optB86b-vdW": -1.06}, {"member": "K", "r²SCAN": 5.45, "PBEsol": 5.41, "RPBE": 5.5, "optB86b-vdW": 5.23}, {"member": "Ca", "r²SCAN": 2.67, "PBEsol": 2.61, "RPBE": 2.62, "optB86b-vdW": 2.48}, {"member": "Sc", "r²SCAN": 0.6, "PBEsol": 0.61, "RPBE": 0.61}, {"member": "Ti", "r²SCAN": 0.09, "PBEsol": 0.07, "RPBE": 0.09, "optB86b-vdW": 0.07}, {"member": "Cr", "r²SCAN": 0.51, "PBEsol": 0.6, "RPBE": 0.5, "optB86b-vdW": 0.58}, {"member": "Mn", "r²SCAN": 0.13, "PBEsol": 0.34, "RPBE": 0.22, "optB86b-vdW": 0.29}, {"member": "Fe", "r²SCAN": 0.4, "PBEsol": 0.05, "RPBE": 0.13, "optB86b-vdW": 0.06}, {"member": "Co", "r²SCAN": 0.05, "PBEsol": -0.06, "RPBE": -0.03, "optB86b-vdW": -0.07}, {"member": "Cu", "r²SCAN": 0.41, "PBEsol": 0.39, "RPBE": 0.37, "optB86b-vdW": 0.38}, {"member": "Zn", "r²SCAN": -0.04, "PBEsol": 0.03, "RPBE": 0.05, "optB86b-vdW": 0.02}, {"member": "Y", "r²SCAN": 1.56, "PBEsol": 1.5, "RPBE": 1.51, "optB86b-vdW": 1.44}, {"member": "Mo", "r²SCAN": -0.22, "PBEsol": -0.21, "RPBE": -0.2, "optB86b-vdW": -0.22}, {"member": "Ru", "r²SCAN": -1.1, "PBEsol": -0.97, "RPBE": -0.97, "optB86b-vdW": -0.98}, {"member": "Rh", "r²SCAN": -1.38, "PBEsol": -1.29, "RPBE": -1.26, "optB86b-vdW": -1.29}, {"member": "Pd", "r²SCAN": -0.87, "PBEsol": -0.9, "RPBE": -0.81, "optB86b-vdW": -0.87}, {"member": "Ag", "r²SCAN": 0.5, "PBEsol": 0.41, "RPBE": 0.53, "optB86b-vdW": 0.45}, {"member": "Cd", "r²SCAN": 0.29, "PBEsol": 0.33, "RPBE": 0.47, "optB86b-vdW": 0.36}, {"member": "Sb", "r²SCAN": -1.2, "PBEsol": -1.04, "RPBE": -0.84, "optB86b-vdW": -0.9}, {"member": "La", "r²SCAN": 1.81, "PBEsol": 1.65, "RPBE": 1.85, "optB86b-vdW": 1.7}, {"member": "Hf", "r²SCAN": 0.25, "PBEsol": 0.23, "RPBE": 0.26, "optB86b-vdW": 0.23}, {"member": "W", "r²SCAN": -0.04, "PBEsol": -0.07, "RPBE": -0.05, "optB86b-vdW": -0.08}, {"member": "Os", "r²SCAN": -1.27, "PBEsol": -1.1, "RPBE": -1.1, "optB86b-vdW": -1.13}, {"member": "Ir", "r²SCAN": -1.96, "PBEsol": -1.78, "RPBE": -1.75, "optB86b-vdW": -1.8}, {"member": "Bi", "r²SCAN": -0.19, "PBEsol": -0.05, "RPBE": 0.16, "optB86b-vdW": 0.05}]}, {"quantity": "the migration barrier of the guest and a vacancy as a pair, along the easiest direction, in eV", "methods_and_checks": ["Calculated in the DFT code at 0 K, at r²SCAN's structures, which began from a learned potential's search. The other methods are single points. In metals, solutes' activation energies by vacancies were on average 6% off the measured ones, and their differences 74%. That misses our mark for the differences."], "members": [{"member": "Li", "r²SCAN": 0.61, "PBEsol": 0.62, "RPBE": 0.6, "optB86b-vdW": 0.61}, {"member": "Be", "r²SCAN": 1.06, "PBEsol": 0.95, "RPBE": 0.89, "optB86b-vdW": 0.91}, {"member": "Na", "r²SCAN": 0.75, "PBEsol": 0.74, "RPBE": 0.71, "optB86b-vdW": 0.72}, {"member": "Al", "r²SCAN": 0.94, "PBEsol": 0.74, "RPBE": 0.74, "optB86b-vdW": 0.72}, {"member": "Si", "r²SCAN": 1.05, "PBEsol": 0.9, "RPBE": 0.83, "optB86b-vdW": 0.85}, {"member": "K", "r²SCAN": 1.49, "PBEsol": 1.43, "RPBE": 1.34, "optB86b-vdW": 1.38}, {"member": "Ca", "r²SCAN": 0.97, "PBEsol": 0.96, "RPBE": 0.88, "optB86b-vdW": 0.93}, {"member": "Sc", "r²SCAN": 0.67, "PBEsol": 0.69, "RPBE": 0.64, "optB86b-vdW": 0.67}, {"member": "Ti", "r²SCAN": 0.57, "PBEsol": 0.59, "optB86b-vdW": 0.57}, {"member": "Fe", "r²SCAN": 1.23, "PBEsol": 1.59, "RPBE": 1.28, "optB86b-vdW": 1.5}, {"member": "Co", "r²SCAN": 1.48, "PBEsol": 1.61, "RPBE": 1.39, "optB86b-vdW": 1.54}, {"member": "Cu", "r²SCAN": 1.14, "PBEsol": 1.06, "RPBE": 0.94, "optB86b-vdW": 1.01}, {"member": "Y", "r²SCAN": 0.97, "PBEsol": 0.98, "RPBE": 0.89, "optB86b-vdW": 0.95}, {"member": "Nb (the host's own)", "PBEsol": 0.57, "RPBE": 0.54}, {"member": "Mo", "r²SCAN": 1.26, "PBEsol": 1.24, "RPBE": 1.16, "optB86b-vdW": 1.21}, {"member": "Ru", "r²SCAN": 1.78, "PBEsol": 1.74, "RPBE": 1.59, "optB86b-vdW": 1.68}, {"member": "Rh", "r²SCAN": 1.64, "PBEsol": 1.62, "RPBE": 1.45, "optB86b-vdW": 1.55}, {"member": "Ag", "r²SCAN": 0.93, "PBEsol": 0.9, "RPBE": 0.77, "optB86b-vdW": 0.84}, {"member": "Cd", "r²SCAN": 0.67, "PBEsol": 0.7, "RPBE": 0.65, "optB86b-vdW": 0.68}, {"member": "Sb", "r²SCAN": 0.79, "PBEsol": 0.83, "RPBE": 0.77, "optB86b-vdW": 0.82}, {"member": "La", "r²SCAN": 1.5, "PBEsol": 1.45, "RPBE": 1.38, "optB86b-vdW": 1.43}, {"member": "Hf", "r²SCAN": 0.64, "PBEsol": 0.65, "RPBE": 0.6, "optB86b-vdW": 0.64}, {"member": "W", "r²SCAN": 1.47, "PBEsol": 1.41, "RPBE": 1.35, "optB86b-vdW": 1.38}, {"member": "Os", "r²SCAN": 2.13, "PBEsol": 2.05, "RPBE": 1.92, "optB86b-vdW": 1.98}, {"member": "Ir", "r²SCAN": 2.02, "PBEsol": 1.95, "RPBE": 1.79, "optB86b-vdW": 1.87}, {"member": "Bi", "r²SCAN": 0.92, "PBEsol": 0.92, "RPBE": 0.86, "optB86b-vdW": 0.9}]}, {"quantity": "the activation energy with equilibrium vacancies, in eV", "methods_and_checks": ["Calculated in the DFT code at 0 K, at r²SCAN's structures, which began from a learned potential's search. The other methods are single points. In metals, solutes' activation energies by vacancies were on average 6% off the measured ones, and their differences 74%. That misses our mark for the differences."], "members": [{"member": "Li", "r²SCAN": 3.18, "PBEsol": 3.26, "RPBE": 3.0, "optB86b-vdW": 3.19}, {"member": "Be", "r²SCAN": 3.41, "PBEsol": 3.4, "RPBE": 3.12, "optB86b-vdW": 3.3}, {"member": "Na", "r²SCAN": 2.95, "PBEsol": 3.02, "RPBE": 2.77, "optB86b-vdW": 2.97}, {"member": "Al", "r²SCAN": 3.42, "PBEsol": 3.34, "RPBE": 3.09, "optB86b-vdW": 3.25}, {"member": "Si", "r²SCAN": 3.34, "PBEsol": 3.3, "RPBE": 3.0, "optB86b-vdW": 3.2}, {"member": "K", "r²SCAN": 2.66, "PBEsol": 2.76, "RPBE": 2.49, "optB86b-vdW": 2.7}, {"member": "Ca", "r²SCAN": 2.72, "PBEsol": 2.81, "RPBE": 2.55, "optB86b-vdW": 2.76}, {"member": "Sc", "r²SCAN": 2.96, "PBEsol": 3.03, "RPBE": 2.77, "optB86b-vdW": 2.98}, {"member": "Ti", "r²SCAN": 3.23, "PBEsol": 3.31, "RPBE": 3.04, "optB86b-vdW": 3.24}, {"member": "Fe", "r²SCAN": 3.73, "PBEsol": 4.14, "RPBE": 3.61, "optB86b-vdW": 3.99}, {"member": "Co", "r²SCAN": 3.94, "PBEsol": 4.15, "RPBE": 3.71, "optB86b-vdW": 4.02}, {"member": "Cu", "r²SCAN": 3.59, "PBEsol": 3.62, "RPBE": 3.27, "optB86b-vdW": 3.51}, {"member": "Y", "r²SCAN": 2.74, "PBEsol": 2.85, "RPBE": 2.57, "optB86b-vdW": 2.79}, {"member": "Nb (the host's own)", "r²SCAN": 3.34, "PBEsol": 3.43, "RPBE": 3.15, "optB86b-vdW": 3.36}, {"member": "Mo", "r²SCAN": 3.95, "PBEsol": 4.01, "RPBE": 3.68, "optB86b-vdW": 3.92}, {"member": "Ru", "r²SCAN": 4.34, "PBEsol": 4.39, "RPBE": 4.0, "optB86b-vdW": 4.27}, {"member": "Rh", "r²SCAN": 4.17, "PBEsol": 4.25, "RPBE": 3.84, "optB86b-vdW": 4.13}, {"member": "Ag", "r²SCAN": 3.5, "PBEsol": 3.56, "RPBE": 3.19, "optB86b-vdW": 3.46}, {"member": "Cd", "r²SCAN": 3.27, "PBEsol": 3.32, "RPBE": 3.04, "optB86b-vdW": 3.25}, {"member": "Sb", "r²SCAN": 3.17, "PBEsol": 3.24, "RPBE": 2.97, "optB86b-vdW": 3.18}, {"member": "La", "r²SCAN": 2.9, "PBEsol": 3.04, "RPBE": 2.71, "optB86b-vdW": 2.95}, {"member": "Hf", "r²SCAN": 3.08, "PBEsol": 3.15, "RPBE": 2.88, "optB86b-vdW": 3.09}, {"member": "W", "r²SCAN": 4.17, "PBEsol": 4.2, "RPBE": 3.88, "optB86b-vdW": 4.1}, {"member": "Os", "r²SCAN": 4.67, "PBEsol": 4.7, "RPBE": 4.31, "optB86b-vdW": 4.57}, {"member": "Ir", "r²SCAN": 4.52, "PBEsol": 4.57, "RPBE": 4.15, "optB86b-vdW": 4.43}, {"member": "Bi", "r²SCAN": 3.21, "PBEsol": 3.22, "RPBE": 2.96, "optB86b-vdW": 3.16}], "agreement": {"margin": 0.05, "PBEsol against r²SCAN": {"on_each_member's_sign": {"agree": 26, "disagree": 0}, "on_each_pair's_order": {"agree": 299, "disagree": 2, "too_close_to_tell": 24}, "mean_difference": 0.0735, "mean_absolute_difference_as_percent_of_the_mean_size": 2.4, "mean_absolute_difference_in_changes_between_members_as_percent_of_their_mean_size": 12.8}, "RPBE against r²SCAN": {"on_each_member's_sign": {"agree": 26, "disagree": 0}, "on_each_pair's_order": {"agree": 301, "disagree": 1, "too_close_to_tell": 23}, "mean_difference": -0.247, "mean_absolute_difference_as_percent_of_the_mean_size": 7.1, "mean_absolute_difference_in_changes_between_members_as_percent_of_their_mean_size": 13.1}, "optB86b-vdW against r²SCAN": {"on_each_member's_sign": {"agree": 26, "disagree": 0}, "on_each_pair's_order": {"agree": 297, "disagree": 3, "too_close_to_tell": 25}, "mean_difference": -0.015, "mean_absolute_difference_as_percent_of_the_mean_size": 1.8, "mean_absolute_difference_in_changes_between_members_as_percent_of_their_mean_size": 14.1}}}, {"quantity": "the binding energy of the lowest pair of the guest and a vacancy, positive where they attract, in eV", "methods_and_checks": ["Calculated in the DFT code at 0 K, at r²SCAN's structures, which began from a learned potential's search. The other methods are single points. In metals, solutes' activation energies by vacancies were on average 6% off the measured ones, and their differences 74%. That misses our mark for the differences."], "members": [{"member": "Li", "r²SCAN": 0.21, "PBEsol": 0.23, "RPBE": 0.21, "optB86b-vdW": 0.22}, {"member": "Be", "r²SCAN": 0.44, "PBEsol": 0.41, "RPBE": 0.39, "optB86b-vdW": 0.41}, {"member": "Na", "r²SCAN": 0.59, "PBEsol": 0.58, "optB86b-vdW": 0.55}, {"member": "Al", "r²SCAN": 0.31, "PBEsol": 0.27, "RPBE": 0.27, "optB86b-vdW": 0.27}, {"member": "Si", "r²SCAN": 0.5, "PBEsol": 0.46, "RPBE": 0.44, "optB86b-vdW": 0.45}, {"member": "K", "r²SCAN": 1.62, "PBEsol": 1.53, "RPBE": 1.47, "optB86b-vdW": 1.48}, {"member": "Ca", "r²SCAN": 1.03, "PBEsol": 1.02, "RPBE": 0.94, "optB86b-vdW": 0.97}, {"member": "Sc", "r²SCAN": 0.5, "PBEsol": 0.51, "RPBE": 0.48, "optB86b-vdW": 0.49}, {"member": "Ti", "r²SCAN": 0.13, "PBEsol": 0.13, "RPBE": 0.13, "optB86b-vdW": 0.13}, {"member": "Fe", "r²SCAN": 0.28, "PBEsol": 0.31, "RPBE": 0.28, "optB86b-vdW": 0.31}, {"member": "Co", "r²SCAN": 0.32, "PBEsol": 0.32, "RPBE": 0.3, "optB86b-vdW": 0.32}, {"member": "Cu", "r²SCAN": 0.33, "PBEsol": 0.3, "RPBE": 0.28, "optB86b-vdW": 0.3}, {"member": "Y", "r²SCAN": 1.02, "PBEsol": 1.0, "RPBE": 0.93, "optB86b-vdW": 0.96}, {"member": "Mo", "r²SCAN": 0.1, "PBEsol": 0.09, "RPBE": 0.09, "optB86b-vdW": 0.09}, {"member": "Ru", "r²SCAN": 0.23, "PBEsol": 0.21, "RPBE": 0.21, "optB86b-vdW": 0.21}, {"member": "Rh", "r²SCAN": 0.26, "PBEsol": 0.23, "RPBE": 0.22, "optB86b-vdW": 0.22}, {"member": "Ag", "r²SCAN": 0.22, "PBEsol": 0.2, "RPBE": 0.19, "optB86b-vdW": 0.19}, {"member": "Cd", "r²SCAN": 0.19, "PBEsol": 0.24, "RPBE": 0.23, "optB86b-vdW": 0.24}, {"member": "Sb", "r²SCAN": 0.41, "PBEsol": 0.45, "RPBE": 0.41, "optB86b-vdW": 0.45}, {"member": "La", "r²SCAN": 1.38, "PBEsol": 1.28, "RPBE": 1.28, "optB86b-vdW": 1.28}, {"member": "Hf", "r²SCAN": 0.35, "PBEsol": 0.36, "RPBE": 0.34, "optB86b-vdW": 0.34}, {"member": "W", "r²SCAN": 0.09, "PBEsol": 0.07, "RPBE": 0.08, "optB86b-vdW": 0.08}, {"member": "Os", "r²SCAN": 0.24, "PBEsol": 0.21, "RPBE": 0.22, "optB86b-vdW": 0.21}, {"member": "Ir", "r²SCAN": 0.28, "PBEsol": 0.24, "RPBE": 0.25, "optB86b-vdW": 0.24}, {"member": "Bi", "r²SCAN": 0.5, "RPBE": 0.51, "optB86b-vdW": 0.55}]}]}